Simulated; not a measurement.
{"fragment": "NH3", "formula": "H3N", "covered_by": "CH2CHCH2*, 3 in the cell, or 2.7 a nm²", "face": "Mo(321)", "about": "Part of a network of reactions for the thermal atomic layer deposition of Mo on itself. The slab was cut from the crystal at rev-vdW-DF2's lattice (a = 3.149 Å), and is 8.2 Å thick, with its lowest 45% of atoms held. It has narrow (110) terraces, between close-packed steps. In rev-vdW-DF2's tests of this slab with Cl, CO and an adatom, a finer k-mesh than the energies' moved an energy of adsorption by up to 0.02 eV (0.9%), a wider cell (where the site was the same) by 0.010 eV (0.5%), and more held layers by 0.007 eV (0.4%), where the percentages are of those energies' mean size.", "method": "Plane-wave PAW DFT in our DFT code. rev-vdW-DF2 made the structures and vibrations, from starts that learned potentials proposed, and r²SCAN+rVV10, optB88-vdW and RPBE are single points on those structures. optB88-vdW is close kin to rev-vdW-DF2, so their agreement shows little. RPBE has no dispersion, so it binds large fragments too weakly, to the slab and to each other. A star marks what is adsorbed. Energies are electronic, with no zero-point energy unless they say so. PET-MAD ran with D3 dispersion. The slab is Mo66, with its lowest 30 atoms held, in a cell of 1.11 nm² by 25 Å, with a dipole correction. Its k-mesh is 2×2 shifted for structures and 3×3 for energies, which are extrapolated from a Gaussian smearing of 0.2 eV. Each energy had a search for lower electronic states. rev-vdW-DF2's also tested for a magnet, and the other methods have spin only where it found one. In a bond or a structure the slab's atoms are marked (s) and the layer's (l), and z is from the slab's highest atom under the layer alone. Atoms count as bonded within 1.22 times the sum of their covalent radii plus 0.1 Å, and hollows of different stacking aren't told apart. Wavenumbers are with the slab held still, so by the reduced mass the stretch of a bond to one of its atoms is too low, by up to about half where that atom is much the lighter. The layer is held still too, so the stretch of a heavy atom's bond to one of its light atoms can be several times too low. The layer's copies are spectators, and whatever the equation names is added to them. Every structure has that same count, which stay whole on the slab but are arranged anew, and its energy is taken against the layer alone, as its own search arranged it, which needn't be the lowest way. What is added can squeeze the spectators into the rest of a small cell, which can cost more than on a wide face at this coverage. Only a metal atom that is added, bare or in a complex, may bond to spectators, and not if one of its ligands is their like. Any other bond to one counts as another species, and so as another step. Whether such a layer would form, or last at a process's temperature, isn't tested here.", "the_layer_alone_in_rev-vdW-DF2": {"copies_by_their_bonds": {"C to 1 Mo; C to 2 Mo; C to 3 Mo; H to 1 Mo (×2)": 3}}, "known_errors": ["Against 9 binding energies of H, O and small molecules on Ru, Rh and Ir, derived from measurements, the mean absolute error was 0.33 eV (29% of the mean size) in rev-vdW-DF2, 0.49 (43%) in r²SCAN+rVV10, 0.33 (29%) in optB88-vdW and 0.29 (25%) in RPBE. In rev-vdW-DF2, all of them were too strong. RPBE's error is mostly that of NH₃ and two alkanes, which it binds too weakly or not at all. In rev-vdW-DF2, 7 differences between them of over 0.2 eV (0.61 on average) were 25% off, and 100% had the right sign. So rev-vdW-DF2 missed our pass mark (0.2 eV and 25%, with differences under 50% off and 85% right in sign). Trends between faces are barely tested. No measured case had a halogen, a precursor or a large ligand, or was on Mo or a compound.", "That check is of clean faces. Among spectators only two values were checked, water's binding among O on Ru and CO's barrier to burning among O on Rh (with 0.44 of a layer, against the measured 0.5), and the mean absolute error was 0.18 eV (20% of the mean size) in rev-vdW-DF2, 0.33 (37%) in r²SCAN+rVV10, 0.18 (21%) in optB88-vdW and 0.27 (30%) in RPBE. These are too few for a pass.", "A lower arrangement may exist. A fragment that is no step's reactant has seldom had such a start.", "Of 161 random states and tops on covered faces, a search twice as long from another seed found one lower by over 0.1 eV for 29 (18%), by 1.12 eV at most, and only a higher one for 25. It found one for 1 of the 2 that had none.", "In 14 random cases with no spin in the narrower cells, VASP's r²SCAN+rVV10 gave the saddles' heights over their two ends within 0.008 eV of this program's on average (1.0% of their mean size), and 0.04 eV at worst."], "search": "The learned potential PET-MAD relaxed 68 starts, and then 32 changes to the lowest. Another learned potential relaxed the lowest again. DFT relaxed 4 of the proposed structures.", "reaction": "NH3(g) → NH3*", "its_energy_eV": {"covered": {"rev-vdW-DF2": -0.84, "r²SCAN+rVV10": -0.88, "optB88-vdW": -0.93, "RPBE": -0.32, "range": "0.61 eV, 82% of their mean size (0.09 eV without RPBE)", "signs": "agree"}, "clean": {"rev-vdW-DF2": -1.19, "r²SCAN+rVV10": -1.3, "optB88-vdW": -1.19, "RPBE": -0.76}}, "rise_from_the_clean_face_eV": {"rev-vdW-DF2": 0.35, "r²SCAN+rVV10": 0.41, "optB88-vdW": 0.25, "RPBE": 0.45, "range": "0.20 eV, 55% of their mean size (0.16 eV without RPBE)", "signs": "agree"}, "in_rev-vdW-DF2": {"bonded": "N to 1 Mo", "bonded_on_the_clean_face": "N to 1 Mo", "bonds_to_the_slab_Å": {"N1–Mo(s)": [2.31]}, "own_bonds_Å": {"N1–H2": 1.03, "N1–H3": 1.03, "N1–H4": 1.02}, "bader_charge_e": 0.02, "bader_charges_e": {"N1": -1.08, "H2": 0.35, "H3": 0.38, "H4": 0.36}, "work_function_eV": {"the_layer_alone": 3.6, "with_it": 3.44}, "wavenumbers_cm-1": "65 111 148 307 523 545 1105 1547 1557 3218 3366 3426", "to_the_nearest_spectators_Å": ["H2–H(l) 2.57", "N1–H(l) 2.98", "H3–C(l) 3.16"], "structure_Å": "N1 0.00 0.00 1.40; H2 -0.28 0.79 1.99; H3 -0.79 -0.65 1.31; H4 0.77 -0.50 1.86; Mo(s) 0.50 0.59 -0.78; H(l) -2.21 2.37 1.38; H(l) 2.13 1.74 2.56; C(l) -3.65 -1.85 1.94"}, "run_times": ["a search for a fragment's layers with the learned potential PET-MAD (162 atoms): 6,556 s on 16 vCPUs (AMD EPYC).", "anneals by molecular dynamics, and relaxations with a learned potential, and not DFT (90 atoms): 117 s on one shared H100.", "relaxations with a learned potential, and not DFT, 2 runs (90 to 94 atoms): 1 s each on one shared H100.", "rev-vdW-DF2 relaxation of a slab in our DFT code, 8 runs (90 to 94 atoms): 102 to 466 s each on 16 vCPUs (AMD EPYC, Intel Xeon).", "rev-vdW-DF2 single point on a slab in our DFT code, with a search for lower electronic states, 4 runs (90 to 94 atoms): 73 to 850 s each on 16 vCPUs (AMD EPYC, Intel Xeon).", "a search for a fragment's poses with the learned potential PET-MAD (70 atoms): 137 s on 16 vCPUs (AMD EPYC).", "a search for a fragment's poses among spectators with the learned potential PET-MAD (94 atoms): 391 s on 16 vCPUs (Intel Xeon).", "r²SCAN+rVV10 single point on a slab in our DFT code, with a search for lower electronic states, 2 runs (90 to 94 atoms): 185 to 221 s each on 16 vCPUs (AMD EPYC, Intel Xeon).", "optB88-vdW single point on a slab in our DFT code, with a search for lower electronic states, 2 runs (90 to 94 atoms): 55 to 122 s each on 16 vCPUs (AMD EPYC, Intel Xeon).", "RPBE single point on a slab in our DFT code, with a search for lower electronic states, 2 runs (90 to 94 atoms): 47 s each on 16 vCPUs (AMD EPYC).", "rev-vdW-DF2 force constants of an adsorbate by finite differences in our DFT code (94 atoms): 525 s on 16 vCPUs (AMD EPYC)."]}